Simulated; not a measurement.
{"formula": "Li2Ga2GeS6", "space_group": "Fdd2", "property": "lattice thermal conductivity", "of": {"temperature_K": 600}, "method": {"name": "the phonons' Boltzmann equation with three-phonon, four-phonon and isotope scattering, and wave-like tunnelling between branches, on forces from r²SCAN", "program": "The DFT code, phono3py 4.13 and FourPhonon 1.3, with our own scripts for the force constants", "known_error": "In our tests near 300 K, some in PBEsol, crystals that were too anharmonic for this method or had imaginary modes came out at 0.3 to 4 times the measured value."}, "notes": ["The crystal is taken as perfectly ordered, and any mixing of its elements on one kind of site, as in a solid solution, would usually lower the conductivity, and greatly if their masses differ widely.", "An element's sites are numbered in the order in which the structure lists them.", "Wavevectors q are in the reciprocal axes of the conventional cell.", "The remaining notes are on the crystal's structure and ground state.", "The gap in r²SCAN is typically 20 to 30% too narrow, by our tests."], "caution": "Some of these results are doubtful; see the notes after them.", "values": {"conductivity_W_per_m_K": null}, "structure": {"cell": {"a": 12.245, "b": 22.861, "c": 6.861}, "sites": [["Li", "16b", 0.0824, 0.2035, 0], ["Ga", "16b", 0.1108, 0.1161, 0.5563], ["Ge", "8a", 0, 0, 0.2645], ["S", "16b", 0.0574, 0.427, 0.5796], ["S", "16b", 0.067, 0.3685, 0.1062], ["S", "16b", 0.1022, 0.2735, 0.692]], "relaxed_in": "r²SCAN", "starting_structure": "a calculated one from the Materials Project"}, "ground_state": {"method": "r²SCAN", "program": "dft", "energy_above_hull_meV_per_atom": 33, "magnetic_order": "none"}, "notes_on_the_results": {"notes": ["The conductivity isn't settled, since at 600 K the calculated widths of its phonons are on average 12.0% of their frequencies, and we trust this perturbation theory only up to 8%. Without four-phonon scattering, whose calculated rates are unsure once they are so high, the mean width would be 7.1%. The fitted force constants give no imaginary phonon.", "The solution itself came to 0.77 W/(m K), as a mean over directions. That and the figures below may be far off, and count as no values. In our tests, crystals that were too anharmonic mostly came out at 0.4 to 0.9 times their measured conductivities, but CuI at 4 times. The force constants were fitted to the forces in 70 randomly displaced supercells, with Born charges found by perturbation theory with r²SCAN.", "By direction, the solution came to 0.91 W/(m K) along a, 0.77 along b and 0.65 along c.", "The heat capacity is 1.84 MJ/(m³ K). In displacements as large as classical thermal motion's, the cubic forces are 26% of the harmonic ones. The strongest bonds set that figure, which says little of a loosely held atom. Over all the modes, most of which carry little heat, the phonons' widths are on average 12.0% of their frequencies, and would be 7.1% without four-phonon scattering. Four-phonon collisions make 19% of the scattering of those that carry the heat.", "Half of the heat is carried by phonons below 40 cm⁻¹, and nine tenths below 95, in a spectrum that reaches 424. Half is carried by free paths of over 7.9 nm, in modes that hold 0.57% of the heat capacity. Half is carried by phonons that are faster than 2.1 km/s, and half by those that live longer than 3.4 ps. These medians follow whichever modes still carry the heat, so more scattering can raise them.", "By frequency, in steps of 20 cm⁻¹ from zero, the shares of the heat are 8, 42, 25, 12, 5, 2, 2 and 1%, with 4% above 160. By branch, counted from the lowest at each wavevector, the first 6 carry 23, 24, 22, 6, 7 and 3%, and the other 60 together 15%.", "These are the 8 modes with the largest shares of the heat on this mesh of 252 wavevectors, each with its number of equivalent wavevectors, its frequency, speed and lifetime, and their joint share: branch 3 at q = (0, 1/3, 0), ×2, 22 cm⁻¹, 4.5 km/s, 18 ps, 6.3%; branch 3 at q = (1/3, 1/3, 0), ×4, 47 cm⁻¹, 3.8 km/s, 3.4 ps, 3.1%; branch 1 at q = (1/3, 0, 1/7), ×4, 26 cm⁻¹, 2.2 km/s, 10 ps, 2.9%; branch 2 at q = (0, 1/3, 1/7), ×4, 22 cm⁻¹, 2.5 km/s, 8.6 ps, 2.7%; branch 1 at q = (1/3, 0, 0), ×2, 23 cm⁻¹, 2.4 km/s, 11 ps, 2.6%; branch 2 at q = (0, 1/3, 0), ×2, 12 cm⁻¹, 2.3 km/s, 27 ps, 2.6%; branch 2 at q = (1/3, 1/3, 0), ×4, 27 cm⁻¹, 2.4 km/s, 7.1 ps, 2.5%; branch 1 at q = (0, 0, 1/7), ×2, 13 cm⁻¹, 1.8 km/s, 25 ps, 2.4%. The modes nearest Γ also stand for the longer waves that the mesh misses, so their shares, and those of the lowest frequencies, depend on the mesh. The four-phonon rates are sampled at random, so the lifetime and share of a mode that is scattered mostly that way can be far off.", "It would be 13% higher without four-phonon scattering, the same with one isotope of each element, and 2% higher by relaxation times. Tunnelling between modes gives 48% of it, or 0.37 W/(m K), which is left out of the shares of the heat above. Our own correction for the longest sound waves, which phono3py's mesh samples poorly, gives 8% of the conductivity. In grains of 100 nm, whose walls scatter every phonon, it is 0.72 W/(m K), or 94% as much. That includes 0.37 W/(m K) of tunnelling, which was calculated again with the walls' scattering added to the modes' widths. Of the heat in those grains, tunnelling aside, half is carried below 43 cm⁻¹ and nine tenths below 104, and the lowest three branches carry 65%. With tunnelling, the conductivity within such a grain is 0.85 W/(m K) along a, 0.70 along b and 0.61 along c. Tunnelling isn't calculated again for the mean values without four-phonon scattering and with one isotope of each element, but is held at 0.37 W/(m K).", "By the fitted force constants, the lowest optical mode at Γ is 54 cm⁻¹, moving the atoms mostly along a, with 52% of its kinetic energy on Ga and 45% on S (24% on S2 and 15% on S1); and the lowest mode of the waves that double the cell, at the zone-boundary point q = (0, 1, 0), is 24 cm⁻¹, with 47% of its kinetic energy on S (17% on S2 and 15% on S3), 33% on Ga and 16% on Ge. Under 40 cm⁻¹ the fit can be off by tens of cm⁻¹, and can hide a weak instability. A mode can be low because its atoms are heavy, so these shares needn't show which atom is held most loosely.", "At 600 K its phonons are strongly damped. Heat then also shifts their frequencies, which is left out, and can change the value by a third or more.", "A separate calculation of its harmonic spectrum, by frozen waves, found no imaginary mode at its own wavevectors."]}, "run_times": {"this_property": ["Drawing of randomly displaced supercells: 3 s on 4 vCPUs (AMD EPYC).", "r²SCAN single point, 74 runs: from 9 s (66 atoms, 6 k-points) to 35 s (110 atoms, 8 k-points) on 16 vCPUs, summing to 21 min.", "r²SCAN DFPT permittivity and Born charges with their ground state (22 atoms, 20 k-points, further k-points of its own for the field's response): 24 s on 16 vCPUs (AMD EPYC).", "phono3py and FourPhonon, phonon Boltzmann transport with three-phonon scattering and randomly sampled four-phonon processes, after a fit of force constants to given forces (22 atoms, 252 three-phonon q-points): 4.5 min on 16 vCPUs (AMD EPYC).", "Together these used 7.0 vCPU-hours."]}}